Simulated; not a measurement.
{"formula": "Er2SiO4Se", "space_group": "Pbcm", "property": "electronic permittivity and Born charges", "method": {"name": "HSE06 perturbation theory, with the ions held, on the structure from r²SCAN", "program": "our DFT code", "known_error": "In our tests of HSE06 on 19 crystals without moments, the electronic permittivity was typically 2% from the measured one, and at worst 35% too low, but no tested crystal had 4f in the core."}, "notes": ["The indices and the reflectance, at normal incidence, hold well below the gap and above the vibrations, and the polarisability is by Clausius and Mossotti's relation. A single permittivity is a mean over directions, and the single index and the reflectance follow from the mean electronic permittivity. The principal indices are listed lowest first, and the birefringence is their spread.", "Tensors have x along a and y in the plane of a and b, and a Born tensor is that of the atom at its site's listed position, with a row for each direction of the field. An element's sites are numbered in the structure's order.", "The structure's stability wasn't tested in HSE06.", "The remaining notes are on the crystal's structure and ground state.", "Er is calculated as trivalent, with its 4f electrons held in the core, so their moment and levels are left out. Its PAW file is pslibrary's, regenerated with an added f projector that was set by agreement with VASP.", "The gap in r²SCAN is usually too narrow, but the 4f levels that are left out, above all Pr's and Tb's, can really lie inside a wide gap, and make the real one narrower still."], "caution": "Some of these results are doubtful; see the notes after them.", "structure": {"cell": {"a": 5.948, "b": 6.859, "c": 10.692}, "sites": [["Er", "4c", 0.1079, 0.25, 0], ["Er", "4d", 0.368, 0.5272, 0.25], ["Si", "4c", 0.6126, 0.25, 0], ["O", "8e", 0.2229, 0.5674, 0.0317], ["O", "8e", 0.4446, 0.2414, 0.6212], ["Se", "4d", 0.0751, 0.871, 0.25]], "relaxed_in": "r²SCAN", "starting_structure": "a calculated one from the Materials Project"}, "values": {"electronic_permittivity": 4.59, "refractive_index": 2.14, "principal_refractive_indices": [2.131, 2.137, 2.156], "birefringence": 0.025, "reflectance_below_the_gap": 0.132, "electronic_polarisability_Å3_per_formula_unit": 14.2, "electronic_permittivity_tensor": [[4.57, 0, 0], [0, 4.65, 0], [0, 0, 4.54]], "born_charges_e": [{"site": "Er1", "mean": 4.01, "tensor": [[3.75, 0, 0], [0, 4.06, 0], [0, 0.23, 4.2]]}, {"site": "Er2", "mean": 3.95, "tensor": [[4.21, -0.24, 0], [-0.13, 4.08, 0], [0, 0, 3.55]]}, {"site": "Si", "mean": 3.4, "tensor": [[3.76, 0, 0], [0, 2.78, -0.04], [0, -0.19, 3.67]]}, {"site": "O1", "mean": -2.32, "tensor": [[-2.11, -0.23, -0.05], [-0.32, -2.54, 0.2], [-0.06, 0.14, -2.3]]}, {"site": "O2", "mean": -2.31, "tensor": [[-2.63, -0.32, 0.05], [-0.2, -1.91, 0.12], [-0.01, 0.07, -2.38]]}, {"site": "Se", "mean": -2.1, "tensor": [[-2.22, 0.35, 0], [0.41, -2.02, 0], [0, 0, -2.06]]}]}, "ground_state": {"method": "r²SCAN", "program": "our DFT code", "energy_above_hull_meV_per_atom": 2, "magnetic_order_without_4f_moments": "none"}, "notes_on_the_results": {"notes": ["The field's k-mesh was a little too coarse. So HSE06's response is corrected by two thirds of the change that r²SCAN shows from that mesh to a converged one, since HSE06's electronic permittivity changed by about that share in our tests. Uncorrected, the mean electronic permittivity is 4.52."]}, "run_times": {"this_property": ["Our DFT code, HSE06 single point (32 atoms, 8 k-points): 2.1 min on 16 vCPUs (Intel Xeon).", "Our DFT code, HSE06 DFPT permittivity and Born charges with their ground state (32 atoms, 8 k-points): 14 min on 16 vCPUs (AMD EPYC).", "Our DFT code, r²SCAN DFPT permittivity and Born charges with their ground state, 2 runs (32 atoms): 3.1 min (8 k-points) and 5.8 min (24 k-points, 192-point k-mesh for the field's response in a reduced basis) on 16 vCPUs.", "Together these used 6.6 vCPU-hours."]}}